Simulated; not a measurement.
{"material": "amorphous SiO₂/largely crystalline HfO₂ with an oxide layer of 75% Ta and 25% Lu", "family": "dipole layers between amorphous silica and largely crystalline hafnia", "design": {"dopant": "Lu", "codopant": "Ta", "share": 75}, "added_cations_1e14_per_cm2": {"Lu": 1.81, "Ta": 5.44}, "method": "Learned potentials made this structure. NEP89 quenched the two films, and PET-MAD relaxed them, and then, with every mass set to 25 u, melted the middle of the stack at 5000 K, held it at 3200 K for 4.5 ps, cooled it to 1400 K in 9 ps and then to 100 K, and relaxed it. r²SCAN at 500 eV (PAW, Γ point, dipole correction) then relaxed it for up to 12 steps, towards 0.12 eV/Å. Atoms tagged 0 stayed where the potentials put them, and those tagged 2 moved as one body. The undoped stacks' and crystalline oxides' values were calculated beforehand in the DFT code, with the same PAW files. A threshold shift is the vacuum step of a blank, which is the same stack with a layer of HfO₂, less this stack's.", "check_against_measurements": "This method missed its check: for six elements, differences between mean shifts were 0.32 V off, where 0.25 was allowed and predicting no change gives 0.44. That supports a large change's direction, and not its size. The other quantities are unchecked. No measured shift was compared for Lu.", "limits": "There is no silicon channel, gate metal or fixed charge, and the layer was put at the interface by hand. The potentials have no explicit long-range electrostatics. PET-MAD's energies favour large dipoles more than r²SCAN's do, so it probably exaggerates differences between layers. The slab's free faces can set its gap. The melt's height is fixed by an assumed volume for each oxide, which the added thickness mostly repeats.", "note": "This is one small glass. Its step scatters from glass to glass by 0.6 to 1.2 V, depending on the layer, so only the mean of many is a prediction. A state's shares are as the DFT code divides it among the atoms, and another division would give other shares.", "zero_of_the_shifts": "The blank only adds HfO₂ to HfO₂, which should shift nothing, yet its vacuum step lies 0.26 ± 0.05 V from that of the stack with no layer, for an unknown cause. So the zero of these shifts is unsure by about that much, and those from the blank were mostly more negative than the measured ones.", "threshold_shift_of_all_cells_V": {"mean": 0.035, "standard_error": 0.078, "cells": 127, "mean_from_the_stack_with_no_layer": 0.296}, "r2SCAN": {"vacuum_step_hafnia_less_silica_eV": -1.325, "slab_gap_eV": 4.213, "highest_filled_state_shares": {"O": 0.93, "Si": 0.0, "Hf": 0.0, "Ta": 0.03, "Lu": 0.04}, "lowest_empty_state_shares": {"O": 0.37, "Si": 0.0, "Hf": 0.12, "Ta": 0.51, "Lu": 0.01}, "threshold_shift_V": 0.441, "largest_force_left_eV_per_angstrom": 0.095, "dopants": {"Lu": {"effective_coordination_number": 5.15, "oxygen_bond_angstrom": 2.184, "share_of_its_oxygens_on_Si": 0.09, "share_of_its_oxygens_on_Hf": 0.27}, "Ta": {"effective_coordination_number": 4.54, "oxygen_bond_angstrom": 1.91, "share_of_its_oxygens_on_Si": 0.0, "share_of_its_oxygens_on_Hf": 0.45}}, "Si_O_Si_bridges": 48, "oxygens_on_one_Si": 0, "O_O_bonds": 0}, "structure_from_the_learned_potentials": {"cell_angstrom": [10.5, 10.5, 30.0], "elements": "O Si O O O O Si O O O Si O O Si O O Si Si Si O O Si O O O Si Si O Si O O O Si O O Si Si O O Si O Si O Si O O O O Si Si O O Si O O Si O O Si O O O O O O O Si O O O Si O O O Hf O O O O O Hf O O Hf O O Hf O O O Hf O O O Hf O O O Hf O Hf O O O O O O O O O O O Hf O O Hf Hf Hf O O Hf O O Hf Hf Hf Hf Hf Hf Hf O O O Hf Hf Hf O O O O O O Hf O O O O Ta O O O Lu O O O Ta O Ta O Ta O Lu Ta O O O O O Ta O", "tags": "01001000101100110111010010110011010010011000100000010010000101110110111111221222111211221221211221211122211212222211212222212122211111112111121211111111111111111111111111", "positions_angstrom": [[7.891, 5.193, 6.558], [9.348, 1.767, 10.633], [6.822, 0.282, 8.287], [1.609, 0.13, 8.238], [1.868, 1.563, 10.525], [0.536, 1.276, 6.116], [8.693, 3.921, 7.222], [8.406, 7.182, 8.259], [6.036, 9.752, 12.405], [0.491, 7.145, 8.151], [8.854, 4.668, 10.335], [7.821, 1.703, 10.105], [2.058, 3.404, 5.608], [9.74, 7.282, 9.198], [9.71, 6.077, 10.335], [7.078, 8.919, 10.137], [4.563, 2.6, 8.496], [2.4, 7.967, 11.675], [3.314, 5.06, 11.691], [7.336, 4.988, 10.827], [5.439, 8.671, 7.991], [9.976, 9.312, 11.464], [3.94, 5.146, 5.469], [1.858, 6.798, 5.878], [3.011, 5.223, 10.106], [4.308, 0.776, 6.168], [6.053, 5.93, 11.146], [0.929, 8.656, 11.927], [6.03, 9.64, 9.141], [7.02, 7.79, 6.085], [8.627, 8.814, 12.256], [3.954, 1.087, 12.124], [7.302, 1.797, 8.554], [9.853, 8.719, 9.942], [4.41, 7.724, 5.723], [0.564, 7.515, 6.555], [7.094, 8.678, 11.746], [9.622, 7.086, 5.927], [4.414, 2.258, 5.419], [3.174, 2.212, 11.252], [3.514, 9.002, 12.243], [1.221, 1.483, 9.04], [6.127, 2.892, 8.594], [3.434, 6.524, 6.205], [4.918, 5.114, 11.979], [3.928, 3.719, 7.542], [5.436, 10.142, 5.81], [4.317, 1.161, 7.759], [8.194, 6.815, 6.678], [3.628, 3.622, 5.953], [8.135, 2.38, 7.27], [2.664, 6.444, 12.407], [0.884, 2.815, 6.537], [3.536, 6.479, 7.815], [10.137, 1.535, 9.248], [1.424, 10.497, 6.616], [8.848, 4.271, 8.782], [2.868, 0.084, 5.88], [5.616, 8.594, 6.374], [9.492, 3.352, 11.14], [0.703, 9.109, 6.297], [6.573, 7.178, 12.035], [2.806, 3.564, 12.108], [4.824, 10.14, 10.124], [10.112, 3.799, 6.448], [4.087, 2.661, 10.012], [3.664, 6.537, 9.395], [1.507, 2.741, 8.053], [5.247, 6.522, 9.841], [9.824, 0.471, 11.537], [4.578, 10.127, 11.745], [2.806, 7.75, 10.102], [10.068, 6.54, 20.833], [3.12, 8.75, 20.798], [10.081, 0.721, 23.052], [8.334, 10.105, 22.765], [10.047, 1.073, 20.699], [6.582, 9.783, 24.576], [8.332, 7.382, 22.573], [8.329, 2.132, 22.565], [10.09, 5.118, 19.117], [3.109, 6.221, 20.891], [0.903, 5.425, 14.44], [4.83, 8.636, 24.154], [3.301, 5.031, 17.073], [6.557, 6.194, 20.92], [1.33, 8.638, 24.157], [1.33, 4.859, 22.767], [3.103, 3.535, 20.613], [4.83, 10.106, 22.762], [8.33, 3.383, 24.151], [4.839, 0.924, 19.013], [8.331, 4.857, 22.765], [6.229, 5.217, 17.066], [8.186, 7.558, 20.492], [3.082, 2.09, 24.521], [3.085, 7.342, 24.53], [10.132, 9.164, 17.176], [6.581, 5.97, 23.056], [3.074, 1.004, 20.944], [10.096, 10.477, 18.839], [6.391, 2.633, 16.738], [4.828, 4.858, 22.766], [6.577, 7.342, 24.524], [6.58, 2.091, 24.519], [9.988, 3.656, 20.647], [1.399, 6.383, 18.959], [4.827, 7.383, 22.57], [10.185, 1.471, 17.317], [4.828, 2.132, 22.565], [10.077, 2.089, 24.524], [1.33, 10.107, 22.764], [3.08, 0.721, 23.05], [1.327, 7.385, 22.575], [1.605, 1.298, 18.893], [8.307, 2.37, 20.365], [8.332, 8.635, 24.156], [3.043, 5.016, 19.11], [3.079, 9.784, 24.577], [1.327, 2.134, 22.567], [4.829, 3.383, 24.151], [10.082, 9.782, 24.58], [10.078, 7.34, 24.533], [1.455, 7.587, 20.513], [10.08, 5.973, 23.059], [1.301, 2.543, 20.462], [1.329, 3.385, 24.153], [6.582, 0.72, 23.049], [3.079, 5.973, 23.058], [6.474, 10.088, 19.167], [2.262, 10.114, 17.335], [10.139, 5.458, 17.108], [1.034, 9.306, 19.621], [6.586, 4.946, 19.161], [4.79, 7.614, 20.449], [4.82, 2.342, 20.422], [6.58, 4.531, 24.579], [8.358, 3.675, 18.644], [10.123, 9.151, 14.591], [8.231, 6.262, 18.968], [7.913, 0.598, 15.85], [10.08, 4.53, 24.581], [3.063, 10.195, 19.303], [3.078, 4.531, 24.581], [6.854, 8.78, 17.518], [6.594, 3.492, 20.604], [3.53, 2.224, 16.785], [1.018, 9.29, 15.779], [8.677, 9.245, 19.584], [8.886, 3.323, 15.49], [4.93, 6.327, 18.92], [8.436, 9.067, 15.83], [4.464, 4.323, 14.902], [4.823, 3.747, 18.795], [8.036, 1.073, 18.656], [8.2, 2.094, 16.816], [2.005, 7.835, 15.408], [6.102, 7.135, 16.695], [7.378, 7.281, 15.416], [10.442, 4.445, 15.626], [1.49, 0.616, 15.229], [2.97, 6.0, 15.119], [4.762, 3.723, 16.582], [4.604, 7.311, 15.738], [4.679, 8.992, 18.903], [1.248, 3.252, 16.056], [1.286, 3.904, 18.9], [6.646, 0.961, 20.887], [1.761, 1.551, 16.842], [6.484, 8.733, 20.675]]}, "structure_after_r2SCAN": {"cell_angstrom": [10.5, 10.5, 30.0], "elements": "O Si O O O O Si O O O Si O O Si O O Si Si Si O O Si O O O Si Si O Si O O O Si O O Si Si O O Si O Si O Si O O O O Si Si O O Si O O Si O O Si O O O O O O O Si O O O Si O O O Hf O O O O O Hf O O Hf O O Hf O O O Hf O O O Hf O O O Hf O Hf O O O O O O O O O O O Hf O O Hf Hf Hf O O Hf O O Hf Hf Hf Hf Hf Hf Hf O O O Hf Hf Hf O O O O O O Hf O O O O Ta O O O Lu O O O Ta O Ta O Ta O Lu Ta O O O O O Ta O", "tags": "01001000101100110111010010110011010010011000100000010010000101110110111111221222111211221221211221211122211212222211212222212122211111112111121211111111111111111111111111", "positions_angstrom": [[7.891, 5.193, 6.558], [9.342, 1.784, 10.625], [6.822, 0.282, 8.287], [1.609, 0.13, 8.238], [1.87, 1.574, 10.526], [0.536, 1.276, 6.116], [8.693, 3.921, 7.222], [8.406, 7.182, 8.259], [6.048, 9.79, 12.403], [0.491, 7.145, 8.151], [8.851, 4.68, 10.332], [7.817, 1.72, 10.101], [2.058, 3.404, 5.608], [9.74, 7.282, 9.198], [9.713, 6.084, 10.332], [7.058, 8.906, 10.14], [4.563, 2.6, 8.496], [2.392, 8.039, 11.592], [3.311, 5.102, 11.755], [7.337, 5.009, 10.829], [5.439, 8.671, 7.991], [9.955, 9.33, 11.438], [3.94, 5.146, 5.469], [1.858, 6.798, 5.878], [2.999, 5.266, 10.16], [4.308, 0.776, 6.168], [6.046, 5.94, 11.149], [0.93, 8.715, 11.884], [6.03, 9.64, 9.141], [7.02, 7.79, 6.085], [8.626, 8.773, 12.212], [3.97, 1.132, 12.125], [7.302, 1.797, 8.554], [9.846, 8.73, 9.916], [4.41, 7.724, 5.723], [0.564, 7.515, 6.555], [7.082, 8.676, 11.75], [9.622, 7.086, 5.927], [4.414, 2.258, 5.419], [3.164, 2.249, 11.252], [3.513, 9.046, 12.191], [1.221, 1.483, 9.04], [6.127, 2.892, 8.594], [3.434, 6.524, 6.205], [4.919, 5.122, 11.979], [3.928, 3.719, 7.542], [5.436, 10.142, 5.81], [4.317, 1.161, 7.759], [8.194, 6.815, 6.678], [3.628, 3.622, 5.953], [8.135, 2.38, 7.27], [2.623, 6.542, 12.385], [0.884, 2.815, 6.537], [3.536, 6.479, 7.815], [10.136, 1.55, 9.241], [1.424, 10.497, 6.616], [8.848, 4.271, 8.782], [2.868, 0.084, 5.88], [5.616, 8.594, 6.374], [9.488, 3.366, 11.134], [0.703, 9.109, 6.297], [6.537, 7.19, 12.049], [2.786, 3.595, 12.114], [4.835, 10.176, 10.117], [10.112, 3.799, 6.448], [4.073, 2.685, 10.006], [3.664, 6.538, 9.395], [1.507, 2.741, 8.053], [5.246, 6.524, 9.838], [9.797, 0.478, 11.509], [4.592, 10.174, 11.735], [2.812, 7.792, 10.04], [9.508, 7.47, 20.532], [2.565, 9.678, 20.494], [9.521, 1.674, 22.755], [7.773, 11.058, 22.468], [9.485, 2.007, 20.409], [6.021, 10.736, 24.28], [7.772, 8.335, 22.276], [7.769, 3.085, 22.268], [9.531, 6.043, 18.825], [2.57, 7.156, 20.574], [0.306, 6.374, 14.142], [4.27, 9.589, 23.857], [2.765, 5.931, 16.79], [5.996, 7.126, 20.619], [0.77, 9.59, 23.86], [0.77, 5.812, 22.47], [2.538, 4.47, 20.318], [4.27, 11.059, 22.465], [7.77, 4.336, 23.854], [4.282, 1.854, 18.736], [7.771, 5.81, 22.468], [5.684, 6.068, 16.771], [7.624, 8.48, 20.192], [2.522, 3.043, 24.224], [2.525, 8.295, 24.233], [9.59, 10.068, 16.917], [6.02, 6.924, 22.759], [2.503, 1.948, 20.648], [9.532, 11.384, 18.558], [5.821, 3.483, 16.454], [4.268, 5.811, 22.469], [6.017, 8.296, 24.228], [6.02, 3.044, 24.222], [9.427, 4.591, 20.35], [0.846, 7.311, 18.662], [4.267, 8.336, 22.273], [9.624, 2.406, 17.035], [4.268, 3.085, 22.268], [9.517, 3.042, 24.227], [0.77, 11.06, 22.468], [2.52, 1.674, 22.753], [0.767, 8.338, 22.278], [1.043, 2.23, 18.594], [7.744, 3.289, 20.073], [7.772, 9.588, 23.859], [2.471, 5.934, 18.813], [2.519, 10.736, 24.28], [0.767, 3.087, 22.27], [4.269, 4.336, 23.854], [9.522, 10.735, 24.284], [9.518, 8.293, 24.236], [0.898, 8.516, 20.218], [9.52, 6.926, 22.762], [0.739, 3.473, 20.168], [0.769, 4.338, 23.856], [6.022, 1.673, 22.752], [2.519, 6.926, 22.761], [5.911, 11.002, 18.861], [1.677, 11.016, 17.081], [9.582, 6.36, 16.819], [0.458, 10.247, 19.382], [6.041, 5.858, 18.87], [4.238, 8.542, 20.135], [4.264, 3.275, 20.134], [6.02, 5.484, 24.282], [7.798, 4.582, 18.351], [9.633, 10.008, 14.342], [7.667, 7.19, 18.658], [7.41, 1.489, 15.538], [9.52, 5.483, 24.284], [2.504, 11.126, 19.021], [2.518, 5.484, 24.284], [6.293, 9.682, 17.223], [6.041, 4.424, 20.32], [2.943, 3.128, 16.549], [0.52, 10.167, 15.544], [8.118, 10.168, 19.3], [8.315, 4.229, 15.19], [4.436, 7.29, 18.566], [7.909, 9.942, 15.551], [3.872, 5.095, 14.618], [4.268, 4.673, 18.521], [7.476, 1.983, 18.353], [7.647, 2.988, 16.512], [1.532, 8.717, 15.198], [5.568, 7.99, 16.428], [6.915, 8.1, 15.201], [9.859, 5.371, 15.319], [0.969, 1.495, 14.955], [2.436, 6.837, 14.836], [4.209, 4.573, 16.319], [4.133, 8.135, 15.376], [4.114, 9.925, 18.601], [0.685, 4.18, 15.736], [0.727, 4.827, 18.6], [6.096, 1.893, 20.589], [1.164, 2.48, 16.549], [5.924, 9.661, 20.365]]}, "run_times": ["melt and quench of 2 cells with the learned potential PET-MAD, 64 runs (170 atoms): 3,289 to 6,056 s each on 4 vCPUs (AMD EPYC, Intel Xeon).", "r²SCAN relaxation, 127 runs (170 atoms): 133 to 1,243 s each on 16 vCPUs (AMD EPYC, Intel Xeon).", "HSE06 single point, 4 runs (170 atoms): 658 to 1,104 s each on 16 vCPUs (AMD EPYC, Intel Xeon)."]}